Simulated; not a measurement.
{"formula": "Ga4GeSb2Te", "space_group": "I-42m", "property": "point defect", "of": {"defect": "Ga vacancy"}, "method": {"name": "r²SCAN+rVV10 supercell at one k-point, searched from several starting structures in PBEsol, corrected for its size, and set against HSE06's band edges", "program": "VASP 6.6.1, with our DFT code for the band edges and the permittivity, and pydefect 0.10.1 for the correction", "known_error": "This sort of defect wasn't checked systematically, but donors' levels deeper than 0.1 eV were 0.4 eV from measured ones on average, and anion vacancies' 0.6 eV; formation energies were 0.5 eV off for Schottky and Frenkel pairs, nearly all in halides, and a like calculation of neutral oxygen vacancies was 0.8 eV off."}, "notes": ["Charges from +1 to −3 were calculated, in a supercell of 48 atoms whose images lie 11.3 Å apart. There, at one mean-value k-point, away from Γ, VASP relaxed 26 defect structures with PBEsol, and then, with r²SCAN+rVV10, the best at each charge that the defect held. A relaxation stops, often at its first step in the second functional, once it is predicted to gain under 4 meV more in the first or 8 meV in the second, and that gain is counted. One that runs out of steps may have up to 50 meV left. The size correction (after Kumagai and Oba) uses a static permittivity of 16.1 to 16.5 by axis.", "The remaining notes are on the crystal's structure and ground state.", "The ground state's two gaps alone don't show whether spin–orbit coupling has inverted the bands.", "Without spin–orbit coupling, a narrow gap in r²SCAN+rVV10 of a compound of Sb, Te, Hg or Tl can be too wide as well as too narrow.", "With spin–orbit coupling a gap in r²SCAN+rVV10 is usually too narrow, unless the bands are inverted, so it needn't be nearer the real one than the gap without."], "caution": "Some of these results are doubtful; see the notes after them.", "structure": {"cell": {"a": 6.022, "c": 12.047}, "sites": [["Ga", "8i", 0.228, 0.228, 0.1223], ["Ge", "2a", 0, 0, 0], ["Sb", "4d", 0, 0.5, 0.25], ["Te", "2b", 0, 0, 0.5]], "relaxed_in": "r²SCAN+rVV10", "starting_structure": "a calculated one, made by putting other elements into a structure from the Materials Project or the Crystallography Open Database and relaxing it with the learned potential PET-OMat"}, "values": {"host_band_gap_eV": 0.91, "stable_charges": null, "transition_levels": [{"charges": "0/-1", "above_valence_band_eV": null, "below_conduction_band_eV": null}, {"charges": "-1/-2", "above_valence_band_eV": null, "below_conduction_band_eV": null}, {"charges": "-2/-3", "above_valence_band_eV": 0.61, "below_conduction_band_eV": 0.3}], "formation_energy_with_fermi_level_at_valence_band_top_eV": {"+1": 2.68, "0": 2.65, "-1": null, "-2": 2.92, "-3": 3.53}, "formation_energy_with_fermi_level_in_mid_gap_eV": null, "growth_for_these_energies": {"favours_the_defect": "most", "chemical_potentials_from_elements_at_0_K_eV": {"Ga": -0.06}, "in_equilibrium_with": ["the phases into which the crystal would decompose, in its place", "solid Ga₂GeTe from Alexandria", "solid GaGeTe from the Materials Project"]}, "opposite_growth": {"chemical_potentials_from_elements_at_0_K_eV": {"Ga": 0.0}, "in_equilibrium_with": ["the phases into which the crystal would decompose, in its place", "elemental Ga"], "adds_to_formation_energy_eV": 0.06}, "unpaired_electrons": {"0": 1, "-1": 0, "-2": 1, "-3": 0}, "capture_of_a_carrier": {"charge_before": -3, "captures": "hole", "zero_phonon_line_eV": 0.61, "relaxation_energy_eV": 0.09, "mean_phonon_energy_meV": 18, "huang_rhys_factor": 5.0, "classical_barrier_to_nonradiative_capture_eV": 0.75, "emission_peak_if_radiative_eV": 0.52, "emission_width_at_300_K_eV": 0.16}}, "ground_state": {"method": "r²SCAN+rVV10", "program": "our DFT code", "energy_above_hull_meV_per_atom": 5, "magnetic_order": "none"}, "notes_on_the_results": {"notes": ["Aligned by the mean electrostatic potential, HSE06's valence-band top lies 0.13 eV below r²SCAN+rVV10's, and its conduction-band bottom 0.23 eV above r²SCAN+rVV10's, whose gap is 0.55 eV with the supercell's settings. These values leave out spin–orbit coupling, which narrows the ground state's gap by 0.19 eV. Unless it is said below, a deep level stays put while those edges move, so its depth changes by that edge's shift.", "No positive state was found to be stable in the gap (though the crossing (+1/0) lies only 0.02 eV inside the valence band). At a charge of 0 the hole has a wide orbital made of the band's own states, so that hole's energy is counted from the valence-band top, and moves with it from r²SCAN to HSE06.", "At a charge of −3, its nearest Ge (at first 2.44 Å away) moves about 0.55 Å inwards, its 2 nearest Sb (at first 2.63 Å away) move about 0.35 Å inwards, and its nearest Te (at first 2.75 Å away) moves about 0.1 Å inwards. At a charge of −2, with one unpaired electron and 45% of the atoms' spin on two Sb, its nearest Ge (at first 2.44 Å away) moves about 0.55 Å inwards, its 2 nearest Sb (at first 2.63 Å away) move about 0.35 Å inwards, and its nearest Te (at first 2.75 Å away) moves about 0.05 Å inwards. At a charge of 0, with one unpaired electron and 40% of the atoms' spin on one Ge, its nearest Ge (at first 2.44 Å away) moves by under 0.05 Å on average, its 2 nearest Sb (at first 2.63 Å away) move about 0.3 Å inwards, and its nearest Te (at first 2.75 Å away) moves about 0.15 Å inwards.", "At a charge of +1 it or the atoms near it can rearrange, but the best such structure that was found misses being stable by 0.02 eV where it comes nearest: one Sb atom nearby moves 2.2 Å, into the empty site, and then has 1 Ge at 2.69 Å, 1 Sb at 2.87 Å and 1 Te at 2.88 Å.", "These energies put the crystal 5 meV per atom above its competing phases of other formulas, which is within the functional's error, so it is taken as level with them, which narrows the chemical potentials' range or fixes them.", "At a charge of −3 the defect can capture a hole from the valence-band top, which frees 0.61 eV. The atoms then move, by 2.5 amu^½ Å in mass-weighted distance, and give 0.09 eV to phonons, so the emission peaks at 0.52 eV. By the forces that set off that motion, the phonons' mean energy is 18 meV, and so the Huang–Rhys factor is 5.0. That makes the band 0.10 eV wide at half its height in the cold, and 0.16 eV at 300 K. The two states' parabolas cross 0.75 eV up, which is the classical barrier to capture without light. Any error in HSE06's gap passes into these energies. Stiff modes rule the phonons' mean energy, so the Huang–Rhys factor is a lower bound. In our tests in GaN, this method's emission peaks were 0.15 to 0.9 eV too low.", "At a charge of −1 or above, the vacancy's holes can bond the anions around it in many ways. So further starting structures brought those anions together, or moved one towards the empty site. The most promising new structures, if any, were also relaxed in r²SCAN+rVV10, and count where it finds them clearly lower. A still lower one isn't ruled out. That near the conduction-band bottom, and at so high a charge, (−2/−3) may not lie in the gap at all, given the error of the correction for the cell's size.", "The closed shell at a charge of −1 came out unstable beside a stable open one, from whose structure it wasn't started. So a lower form or spin of it may have been missed, and its energy and levels aren't settled. That charge may be the lowest in mid-gap, so the energy there isn't settled.", "These numbers aren't settled, and are only for information. The charges that came out stable are 0, −2 and −3. With the Fermi level at the valence-band top, the formation energy came out at 2.91 eV at a charge of −1. Counted from the valence-band top, the runs put the level (0/−2) at 0.13 eV. In mid-gap the formation energy came out at 2.01 eV.", "Its structure at a charge of −1 isn't described here, and may differ by bonds that are broken or made. Only the nearest neighbours are listed, so longer bonds may be left out."]}, "run_times": {"this_property": ["Our DFT code, r²SCAN single point, 2 runs (8 atoms): 8 s (75 k-points) and 9 s (200 k-points) on 4 vCPUs (Intel Xeon).", "Our DFT code, r²SCAN single point with band energies, 3 runs (8 atoms, 5×5×5 k-mesh): from 9 s (bands at 4 k-points) to 20 s (bands at 70 k-points) on 4 vCPUs (Intel Xeon), summing to 39 s.", "Our DFT code, HSE06 single point with band energies (8 atoms, 75 k-points, bands at 1 k-point): 53 s on 16 vCPUs (AMD EPYC).", "Our DFT code, r²SCAN DFPT Γ-point phonons, permittivity and Born charges with their ground state (8 atoms, 200 k-points, further k-points of its own for the field's response): 2.4 min on 16 vCPUs (Intel Xeon).", "pydefect, finite-size charge corrections, 30 runs: 2 to 3 s each on 4 vCPUs, summing to 70 s.", "Its runs, timed or not, include those on the perfect crystal, and any on an element, but not those behind its hull of competing phases."]}}